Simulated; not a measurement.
{"formula": "CoGaCr2O6", "space_group": "R3", "property": "surface energy and band edges", "of": {"face": "(1 1 -2 0)", "terminations": ["O, with 2 O at 0.20 Å beneath it as cut", "O, with 2 O at 0.25 Å beneath it as cut"]}, "method": {"name": "r²SCAN+U (U = 2.3 eV on Co and 1 eV on Cr) on a slab, with HSE06 for the band edges that are marked so", "program": "dft", "known_error": "Magnets with a gap are untested, and on ten faces of other crystals ionisation energies were on average 0.8 eV too low in r²SCAN and 0.4 eV off in HSE06, and up to 1.7 and 1.1 too low. No slab in those tests had a U."}, "notes": ["The slab was started in the crystal's magnetic order, and no other was tried at the face.", "The band edges are the crystal's own, and leave out the face's states in the gap, which either side may hold.", "The moments are sizes, for each element's outermost atoms, however deep those lie. Each is within a sphere whose radius is about 0.4 of its atom's shortest bond, so a change in that bond at the face changes the value by that alone.", "The slab's two sides differ, so its energy and stress are their means, and any pair of numbers is in the order of the terminations.", "With a U, the d or f electrons at a face may have several states, and no other was sought.", "The slab is bare and stoichiometric. A learned potential (PET-OMat) chose its cut and starting positions, from which r²SCAN+U relaxed it, with its middle held. A reconstruction may have been missed.", "The remaining notes are on the crystal's structure and ground state.", "In our tests on oxides, the gap in r²SCAN with a U missed measured ones by 0.5 eV on average, and was about as often too wide as too narrow.", "r²SCAN+U can choose the wrong magnetic order, or give one to a crystal that really has none."], "caution": "Some of these results are doubtful; see the notes after them.", "values": {"mean_surface_energy_J_per_m2": 1.72, "ionisation_energy_eV": [6.52, 6.55], "electron_affinity_eV": [4.53, 4.56], "ionisation_energy_hse06_eV": [7.4, 7.43], "electron_affinity_hse06_eV": [3.89, 3.93], "filled_surface_states_above_valence_top_eV": 0.53, "empty_surface_states_below_conduction_bottom_eV": 0.58, "mean_tensile_surface_stress_averaged_over_directions_N_per_m": 0.6, "outer_atoms_move_out_from_slab_middle_A": [{"O": 0.05}, {"O": -0.09}], "moment_within_spheres_of_topmost_atoms_μB": [{"Cr": {"least": 1.61, "greatest": 2.42}}, {"Cr": {"least": 1.65, "greatest": 2.38}}], "their_moment_within_spheres_in_the_crystal_μB": [{"Cr": 2.44}, {"Cr": 2.44}]}, "structure": {"cell": {"a": 4.944, "c": 13.394}, "sites": [["Co", "3a", 0, 0, 0], ["Ga", "3a", 0, 0, 0.4888], ["Cr", "3a", 0, 0, 0.1971], ["Cr", "3a", 0, 0, 0.6915], ["O", "9b", 0.0027, 0.3011, 0.0947], ["O", "9b", 0.0098, 0.6978, 0.5961]], "relaxed_in": "r²SCAN+U (U = 2.3 eV on Co and 1 eV on Cr)", "starting_structure": "a calculated one from the Alexandria database", "slab": {"atoms": 80, "thickness_A": 19.8, "surface_cell": {"a": 5.3, "b": 7.25, "gamma": 84.6}}}, "ground_state": {"method": "r²SCAN+U", "program": "dft", "energy_above_hull_meV_per_atom": 58, "magnetic_order": "ferromagnetic"}, "notes_on_the_results": {"notes": ["The surface energy isn't converged with thickness, or else the two slabs' spins or orbitals are in different states: a thinner slab gives 1.86 J/m².", "The band edges in HSE06 rest on its gap for the crystal, of 3.51 eV. If this gap lies between the filled and the empty d levels of Co, HSE06 may overstate it, since in pyrite it sets such levels over 1 eV farther apart than GW does (Zhang and Jiang, 2021, Front. Chem. 9, 747972).", "The surface stress isn't converged with thickness: a thinner slab gives 1.1 N/m.", "The cut breaks 10.5 Cr–O (1.96 to 2.02 Å), 5.2 Co–O (1.93 to 1.95 Å) and 5.2 Ga–O (1.91 to 2.09 Å) bonds per nm², for the two new faces together."]}, "run_times": {"this_property": ["The learned potential PET-OMat, first guess at the structure, which DFT may not use (10 atoms): 14 s on 4 vCPUs (AMD EPYC).", "The learned potential PET-OMat, screening and relaxations of candidate slabs, 5 runs (at most 96 atoms): from 43 s (1 face) to 3.9 min (14 faces) on 16 vCPUs, summing to 9.7 min.", "r²SCAN+U single point, 30 runs (spin-polarised): from 29 s (10 atoms, 336 k-points) to 41 min (60 atoms, 88 k-points, cell with vacuum) on 16 vCPUs, summing to 4.5 h.", "r²SCAN+U single point, 5 runs (10 atoms, spin-polarised): from 80 s (120 k-points) to 97 s (150 k-points) on 4 vCPUs (Intel Xeon), summing to 7.3 min.", "r²SCAN+U single point (120 atoms, 49 k-points, spin-polarised, cell with vacuum): 83 min on 32 vCPUs (Intel Xeon).", "r²SCAN+U relaxation in a fixed cell, 8 runs (spin-polarised, cell with vacuum): from 67 s (30 atoms, 16 k-points, 7 steps) to 33 min (80 atoms, 20 k-points, 7 steps) on 16 vCPUs, summing to 72 min.", "r²SCAN+U single point with band energies, 3 runs (spin-polarised, cell with vacuum): from 9.8 min (50 atoms, 36 k-points, bands at 38 k-points) to 40 min (60 atoms, 88 k-points, bands at 29 k-points) on 16 vCPUs (Intel Xeon), summing to 67 min.", "r²SCAN+U single point with band energies (10 atoms, 100 k-points, bands at 1 k-point, spin-polarised): 74 s on 4 vCPUs (Intel Xeon).", "HSE06 single point with band energies (10 atoms, 100 k-points, bands at 8 k-points, spin-polarised): 48 s on 16 vCPUs (AMD EPYC).", "HSE06 single point, 3 runs (spin-polarised, cell with vacuum): from 12 min (30 atoms, 16 k-points) to 17 min (40 atoms, 15 k-points) on 16 vCPUs, summing to 44 min.", "Together these used 169 vCPU-hours.", "These runs were for 8 cuts of its faces together."]}}